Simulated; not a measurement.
{"formula": "Cu3AsO4", "space_group": "P-43m", "property": "optical response and colour of a metal", "method": {"name": "r²SCAN", "program": "dft", "known_error": "In our tests on 21 metals, its reflectance near 633 nm missed the measured one by 4 percentage points in the median, but by 19 to 28 in copper, TiN and AuAl₂, and in an earlier test by 38 in VN."}, "notes": ["The spectrum is that of independent particles, without local fields or spin–orbit coupling. The free electrons' damping isn't calculated, but taken as 0.1 eV. The transitions between bands are smeared by 0.1 eV, and their lifetimes, which would smooth peaks and dips, are left out.", "A reflectance is a flat surface's at normal incidence, and the colour is that of its mirror reflection in daylight. They and ε are means over polarisations. The film is free-standing and has that mean ε, and the sunlight is AM1.5G. The sphere is far smaller than the wavelength, and a value for a range is a mean over photon energy. The dip is the lowest clear local minimum from 390 to 750 nm, and its place is only rough.", "r²SCAN puts the filled d bands of Cu too high, so any transitions from them begin too low, in a true metal by some tenths of an eV. Correlation, which makes the electrons of a narrow d band heavier, is left out, so the real plasma energies are probably lower.", "The lowest plasmon is taken as the first energy at which ε₁ rises through zero with an ε₂ under 2, or under 5 if that zero is sharp. The strongest peak of energy loss can lie far higher. Over 8 eV ε₁ often grazes zero, so the plasmon can be many eV wide, and another zero could have counted. Its energy hasn't been tested against measurement.", "The remaining notes are on the crystal's structure and ground state.", "r²SCAN binds monovalent Cu in oxides too weakly against divalent Cu and the metal, by about 0.1 eV for each Cu atom in our test against measurement. So it makes Cu₂O unstable against CuO and Cu, though the real one is stable.", "r²SCAN puts Cu's and Ag's filled d levels too high, so such a compound's gap is typically 0.8 to 1.5 eV too narrow, and can close."], "structure": {"cell": {"a": 4.577}, "sites": [["Cu", "3c", 0, 0.5, 0.5], ["As", "1a", 0, 0, 0], ["O", "4e", 0.2167, 0.2167, 0.2167]], "relaxed_in": "r²SCAN", "starting_structure": "a calculated one from the Open Quantum Materials Database"}, "values": {"unscreened_plasma_energy_of_free_electrons_eV": 1.51, "lowest_plasmon_eV": 14.78, "interband_onset_eV": null, "reflectance_percent": {"450 nm": 16, "550 nm": 18, "633 nm": 16, "650 nm": 17}, "permittivity_at_633_nm": {"ε1": 3.7, "ε2": 2.9}, "dip_in_reflectance": {"wavelength_nm": 610, "reflectance_percent": 16}, "interband_ε2": {"0.5 eV": 5.2, "0.75 eV": 6.6, "1 eV": 4.6, "1.25 eV": 3.8, "1.5 eV": 3.3, "2 eV": 2.7, "3 eV": 2.1, "5 eV": 2.3}, "colour_CIELAB": {"L*": 49, "a*": -7, "b*": 3, "C*": 8}, "sunlight_absorbed_by_an_opaque_piece_percent": 80, "daylight_through_a_10_nm_film_percent": 71, "absorption_of_a_small_sphere_in_water_um2_per_um3": {"400 to 700 nm": 14, "700 to 1350 nm": 8.3}, "mean_interband_ε2_from_800_to_2500_nm": 4.7}, "ground_state": {"method": "r²SCAN", "program": "dft", "energy_above_hull_meV_per_atom": 161, "magnetic_order": "none"}, "notes_on_the_results": {"notes": ["The mean ε₁ first rises through zero at 0.45 eV, but with an ε₂ of 7.7 that is too damped to count as a plasmon. The lowest zero that is sharp, or has little loss, is the plasmon at 14.78 eV.", "Up to 8 eV, the mean ε₂ of the transitions between bands has local peaks of 6.6 at 0.7 eV, 3.9 at 2.5 eV, 2.2 at 4.2 eV and 3.7 at 6.4 eV. It is already over 1 at 0.3 eV, the lowest energy that is looked at, so no onset is given. A clear window, in which it stays under 1 just above the plasmon, is looked for only where the plasmon lies under 5 eV.", "Between 0.5 and 5 eV, a small sphere of it in water absorbs with its most prominent peak at 2.72 eV, where its cross-section for each volume is 19 μm² per μm³ and ε is 2.7 + 3.3i. The sphere's plasmon needs ε₁ near −3.5 and a small ε₂."]}, "run_times": {"this_property": ["r²SCAN single point with independent-particle optics (8 atoms, 686 k-points, 32 empty bands): 3.0 min on 4 vCPUs (AMD EPYC)."]}}